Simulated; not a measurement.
{"formula": "RbNaPuCl6", "space_group": "P-31c", "property": "Bader charges", "method": {"name": "r²SCAN+U (U = 1 eV on Pu), with Bader's analysis of the density", "program": "our DFT code", "known_error": "In our tests on over 100 crystals, our DFT code's and VASP's mean charges of an element differed by 0.01 e in the median, and by about 0.3 e at most, in perchlorates, where our DFT code's match a calculation with all the electrons."}, "notes": ["A Bader charge is not an oxidation state: in a salt it's usually smaller, and in an alloy it also counts how the atoms share the space.", "Our own script averages the atoms' charges, and gives any maximum of the density on a bond between two like atoms of a non-metal or metalloid to those atoms.", "The values leave out spin–orbit coupling.", "The remaining notes are on the crystal's structure and ground state.", "r²SCAN+U can choose the wrong magnetic order, or give one to a crystal that really has none."], "caution": "The crystal's structure or ground state is in some doubt; see the notes after the results.", "structure": {"cell": {"a": 7.108, "c": 14.037}, "sites": [["Rb", "2b", 0, 0, 0], ["Na", "2c", "1/3", "2/3", 0.25], ["Pu", "2d", "2/3", "1/3", 0.25], ["Cl", "12i", 0.0199, 0.3766, 0.6442]], "relaxed_in": "r²SCAN+U (U = 1 eV on Pu)", "starting_structure": "a calculated one from the Alexandria database"}, "values": {"mean_charges_e": {"Rb": 0.9, "Na": 0.89, "Pu": 2.32, "Cl": -0.68}, "mean_basin_volumes_Å3": {"Rb": 29.7, "Na": 9.3, "Pu": 18.1, "Cl": 36.7}}, "ground_state": {"method": "r²SCAN+U", "program": "our DFT code", "energy_above_hull_meV_per_atom": 5, "magnetic_order": "ferromagnetic", "kind_of_order_is_decided_in_this_method": false}, "notes_on_the_results": {"notes": ["The basins leave out 10% of the cell, where the density is under 0.001 electrons per bohr³.", "The remaining notes are on the crystal's structure and ground state.", "The ground state's moments on plutonium are the spins alone, without the orbital moments that spin–orbit coupling brings. The real moments on plutonium, and their order, may be quite different, or they may vanish.", "The magnetic order is undecided, since the lowest states are too close to rank with confidence. The spins lie 7.1 Å or more apart and hardly couple, so they would be paramagnetic at all but the lowest temperatures.", "An order of the f orbitals strains the crystal by up to 0.8% and shifts atoms by up to 0.07 Å, which is averaged out in the structure that is given."]}, "run_times": {"this_property": ["Our DFT code, r²SCAN+U single point with Bader charges (18 atoms, 80 k-points, spin-polarised): 56 s on 16 vCPUs (AMD EPYC)."]}}